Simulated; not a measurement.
{"formula": "Cs3Al2Sb3", "space_group": "P2_1/m", "property": "point defect", "of": {"defect": "interstitial Sb"}, "method": {"name": "HSE06 supercell at one k-point, with the atoms held where r²SCAN+rVV10 left them after a search in PBEsol, and corrected for its size", "program": "VASP 6.6.1, with our DFT code for the band gap and the permittivities, and pydefect 0.10.1 for the correction"}, "notes": ["Charges from +3 to −3 were calculated, in a supercell of 48 atoms whose images lie 10.7 Å apart. There, at one mean-value k-point, away from Γ, VASP relaxed 23 defect structures with PBEsol, and then, with r²SCAN+rVV10, the best at each charge that the defect held. A relaxation stops, often at its first step in the second functional, once it is predicted to gain under 4 meV more in the first or 8 meV in the second, and that gain is counted. One that runs out of steps may have up to 50 meV left. The size correction (after Kumagai and Oba) uses a static permittivity of 9.7 to 15.3 by axis.", "Each charge's spin was chosen at a k-point that splits degenerate levels, and in PBEsol unless another came close there, so a higher one may be the true one. Only its likeliest places were calculated, so a lower one may have been missed. Only the nearest neighbours are listed, so longer bonds may be left out.", "The remaining notes are on the crystal's structure and ground state.", "Without spin–orbit coupling, a narrow gap in r²SCAN+rVV10 of a compound of Sb, Te, Hg or Tl can be too wide as well as too narrow."], "caution": "Some of these results are doubtful; see the notes after them.", "values": {"host_band_gap_eV": 1.26, "stable_charges": [1, 0, -1], "transition_levels": [{"charges": "+1/0", "above_valence_band_eV": 0.66, "below_conduction_band_eV": 0.59}, {"charges": "0/-1", "above_valence_band_eV": 0.78, "below_conduction_band_eV": 0.47}]}, "structure": {"cell": {"a": 8.562, "b": 6.374, "c": 11.609, "beta": 109.52}, "sites": [["Cs", "2e", 0.0352, 0.25, 0.1455], ["Cs", "2e", 0.3499, 0.25, 0.9416], ["Cs", "2e", 0.9632, 0.25, 0.5973], ["Al", "4f", 0.4886, 0.4992, 0.3476], ["Sb", "2e", 0.3171, 0.25, 0.4629], ["Sb", "2e", 0.6812, 0.25, 0.2682], ["Sb", "2e", 0.718, 0.25, 0.8219]], "relaxed_in": "r²SCAN+rVV10", "starting_structure": "a guess, made by putting other elements into another crystal's structure, and relaxing or resizing it with learned potentials"}, "ground_state": {"method": "r²SCAN+rVV10", "program": "our DFT code", "energy_above_hull_meV_per_atom": 0, "magnetic_order": "none"}, "notes_on_the_results": {"notes": ["VASP then ran HSE06 on six of the defect's structures and on the perfect cell, with the atoms held. Those are the states that were stable in r²SCAN or might become so, and the hybrid hasn't tested any other charge. The valence-band top is the perfect cell's highest level, moved by r²SCAN's step from its k-point to the true top, and the gap of 1.3 eV is HSE06's by our DFT code. These values leave out spin–orbit coupling, which narrows the ground state's gap by 0.02 eV.", "As the Fermi level rises through the gap, the defect's charge goes from +1 to 0, then −1. (+1/0) lies 0.66 eV above the valence-band top and 0.59 eV below the conduction-band bottom. (0/−1) lies 0.78 eV above the valence-band top and 0.47 eV below the conduction-band bottom.", "Counting from the valence-band top, the study from r²SCAN+rVV10's energies, in the same gap, has (+1/0) at 0.64 eV; (0/−1) at 0.82 eV.", "At a charge of −1, it has 1 Al at 2.57 Å, 1 Sb at 2.80 Å and 3 Cs at 3.37 to 3.63 Å, and one Sb atom has moved 1.2 Å away from it. At a charge of 0, with one unpaired electron and 77% of the atoms' spin on three Sb, it has 2 Sb at 2.95 Å and 2 Cs at 3.34 to 3.55 Å, and one Cs atom has moved 1.3 Å away from it. At a charge of +1, it has 2 Sb at 2.85 to 2.91 Å and 1 Cs at 3.32 Å, and one Cs atom has moved 1.4 Å away from it.", "At a charge of +3 at least one starting structure didn't settle, or rearranged the whole cell, and is left out.", "The charge 0 is stable by only 0.06 eV, which is within this method's error, so it may not be stable at all."], "on_the_method": {"known_error": "This sort of defect wasn't checked systematically, but donors' levels deeper than 0.1 eV were 0.3 eV from measured ones on average, and anion vacancies' 0.5 eV."}}, "run_times": {"this_property": ["Our DFT code, r²SCAN single point (16 atoms, 18 k-points): 5 s on 4 vCPUs (AMD EPYC).", "Our DFT code, r²SCAN single point (16 atoms, 72 k-points): 6 s on 16 vCPUs (AMD EPYC).", "Our DFT code, r²SCAN single point with band energies, 2 runs (16 atoms, 18 k-points): 6 s (bands at 27 k-points) and 8 s (bands at 56 k-points) on 16 vCPUs (AMD EPYC).", "Our DFT code, r²SCAN single point with band energies (16 atoms, 36 k-points, bands at 4 k-points): 10 s on 4 vCPUs (AMD EPYC).", "Our DFT code, HSE06 single point with band energies (16 atoms, 24 k-points, bands at 4 k-points): 1.8 min on 32 vCPUs (AMD EPYC).", "Our DFT code, r²SCAN DFPT Γ-point phonons, permittivity and Born charges with their ground state (16 atoms, 36 k-points, further k-points of its own for the field's response): 71 s on 16 vCPUs (AMD EPYC).", "pydefect, finite-size charge corrections, 31 runs: 1 to 3 s each on 4 vCPUs (AMD EPYC), summing to 64 s.", "Its runs, timed or not, include those on the perfect crystal, and the semilocal search for the defect's structures."]}}